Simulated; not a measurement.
{"formula": "MgIrAs", "space_group": "P-62m", "property": "electric field gradients and quadrupole couplings", "method": {"name": "r²SCAN", "program": "dft", "known_error": "These runs use's own PAW data, which differ from the ground state's."}, "notes": ["The gradients are for atoms at rest. Vzz is the tensor's principal value of largest size. A coupling is the size of eQVzz/h, for the isotope's tabulated quadrupole moment Q (Stone, IAEA, INDC(NDS)-0833, 2021). A site's number counts its element's sites in the structure's order.", "Spin–orbit coupling is left out, which can move the gradients at and beside Ir. In our tests it moved some heavy elements' by next to nothing, and Bi's in Bi₂Se₃ by over half."], "caution": "Some of these results are doubtful; see the notes after them.", "structure": {"cell": {"a": 6.547, "c": 3.89}, "sites": [["Mg", "3f", 0.4204, 0, 0], ["Ir", "3g", 0.7554, 0, 0.5], ["As", "1a", 0, 0, 0], ["As", "2d", "1/3", "2/3", 0.5]], "relaxed_in": "r²SCAN", "starting_structure": "a calculated one from the Alexandria database"}, "values": {"sites": {"Mg": {"Vzz_1e21_V_per_m2": 0.51, "asymmetry": 0.44, "isotope": "25Mg", "quadrupole_coupling_size_MHz": 2.47, "highest_NQR_line_MHz": 0.715}, "Ir": {"Vzz_1e21_V_per_m2": 7.01, "asymmetry": 1.0, "isotope": "191Ir", "quadrupole_coupling_size_MHz": 138, "highest_NQR_line_MHz": 79.8}, "As1": {"Vzz_1e21_V_per_m2": -3.44, "asymmetry": 0.0, "isotope": "75As", "quadrupole_coupling_size_MHz": 25.9, "highest_NQR_line_MHz": 12.9}, "As2": {"Vzz_1e21_V_per_m2": -10.4, "asymmetry": 0.0, "isotope": "75As", "quadrupole_coupling_size_MHz": 78.1, "highest_NQR_line_MHz": 39.0}}}, "ground_state": {"method": "r²SCAN", "program": "dft", "energy_above_hull_meV_per_atom": 80, "magnetic_order": "none"}, "notes_on_the_results": {"notes": ["By Löwdin's projections in the DFT code, Ir's d orbitals hold 8.30 electrons, and dxy + dx²−y² − (dxz + dyz)/2 − dz² is −0.23, with z along the axis of Vzz. These counts move charge from anions to cations, so they compare only between sites with like neighbours, and to about 0.03 electron. A positive imbalance makes Vzz more positive, but uneven p orbitals, which aren't counted, often outweigh it.", "The gradient at Ir is less sure than the known error says.", "At Mg, As1 and As2, a coarser mesh of k-points may change the gradient by up to a quarter, or by 0.04 × 10²¹ V/m² where it is small.", "Where the asymmetry is near 1, Vzz's sign and axis say little."]}, "run_times": {"this_property": ["r²SCAN single point with electric field gradients (9 atoms, 3,549 k-points): 2.5 min on 4 vCPUs (Intel Xeon).", "r²SCAN single point with electric field gradients on a coarser k-mesh as a check (9 atoms, 1,600 k-points): 94 s on 4 vCPUs (Intel Xeon).", "r²SCAN single point (9 atoms, 832 k-points): 56 s on 4 vCPUs (Intel Xeon).", "Together these used 20 vCPU-minutes."]}}